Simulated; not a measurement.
{"formula": "La3ScAl8", "space_group": "P3m1", "property": "electric field gradients and quadrupole couplings", "method": {"name": "r²SCAN", "program": "dft", "known_error": "In our tests on 74 crystals, 83 quadrupole couplings of various elements lay typically 10% from the measured ones, and within 25% four times in five, though small ones can be far off."}, "notes": ["The gradients are for atoms at rest. Vzz is the tensor's principal value of largest size. A coupling is the size of eQVzz/h, for the isotope's tabulated quadrupole moment Q (Stone, IAEA, INDC(NDS)-0833, 2021). A site's number counts its element's sites in the structure's order.", "At La1, La2, La3 and Sc, a coarser mesh of k-points may change the gradient by up to a quarter, or by 0.04 × 10²¹ V/m² where it is small."], "caution": "Some of these results are doubtful; see the notes after them.", "values": {"sites": {"La1": {"Vzz_1e21_V_per_m2": 6.89, "asymmetry": 0.0, "isotope": "139La", "quadrupole_coupling_size_MHz": 34.3, "highest_NQR_line_MHz": 7.36}, "La2": {"Vzz_1e21_V_per_m2": 2.71, "asymmetry": 0.0, "isotope": "139La", "quadrupole_coupling_size_MHz": 13.5, "highest_NQR_line_MHz": 2.89}, "La3": {"Vzz_1e21_V_per_m2": -4.82, "asymmetry": 0.0, "isotope": "139La", "quadrupole_coupling_size_MHz": 24.0, "highest_NQR_line_MHz": 5.14}, "Sc": {"Vzz_1e21_V_per_m2": -0.29, "asymmetry": 0.0, "isotope": "45Sc", "quadrupole_coupling_size_MHz": 1.53, "highest_NQR_line_MHz": 0.329}, "Al1": {"Vzz_1e21_V_per_m2": 2.43, "asymmetry": 0.0, "Vzz_axis": "along c", "isotope": "27Al", "quadrupole_coupling_size_MHz": 8.61, "highest_NQR_line_MHz": 2.58}, "Al2": {"Vzz_1e21_V_per_m2": 1.34, "asymmetry": 0.0, "Vzz_axis": "along c", "isotope": "27Al", "quadrupole_coupling_size_MHz": 4.74, "highest_NQR_line_MHz": 1.42}, "Al3": {"Vzz_1e21_V_per_m2": -1.35, "asymmetry": 0.88, "Vzz_axis": "at right angles to c", "isotope": "27Al", "quadrupole_coupling_size_MHz": 4.78, "highest_NQR_line_MHz": 1.29}, "Al4": {"Vzz_1e21_V_per_m2": 0.87, "asymmetry": 0.51, "Vzz_axis": "at 30° to its shortest bond (to Al)", "isotope": "27Al", "quadrupole_coupling_size_MHz": 3.09, "highest_NQR_line_MHz": 0.885}}}, "structure": {"cell": {"a": 5.647, "c": 9.316}, "sites": [["La", "1a", 0, 0, 0], ["La", "1a", 0, 0, 0.3608], ["La", "1b", "1/3", "2/3", 0.4978], ["Sc", "1b", "1/3", "2/3", 0.8638], ["Al", "1c", "2/3", "1/3", 0.4378], ["Al", "1c", "2/3", "1/3", 0.9304], ["Al", "3d", 0.4959, 0.5041, 0.1746], ["Al", "3d", 0.8364, 0.1636, 0.6901]], "relaxed_in": "r²SCAN", "starting_structure": "a calculated one from the Alexandria database"}, "ground_state": {"method": "r²SCAN", "program": "dft", "energy_above_hull_meV_per_atom": 52, "magnetic_order": "none"}, "notes_on_the_results": {"notes": ["By Löwdin's projections, Al1's p orbital along the axis of Vzz holds 0.59 electrons, and the two across it 0.77 each on average; Al2's p orbital along the axis of Vzz holds 0.64 electrons, and the two across it 0.81 each on average; Al3's p orbital along the axis of Vzz holds 0.78 electrons, and the two across it 0.71 each on average. These counts move charge from anions to cations, so they compare only between sites with like neighbours, and to about 0.03 electron. In our tests an imbalance of under 0.2 electron followed the gradient poorly.", "Where the asymmetry is near 1, Vzz's sign and axis say little.", "The remaining notes are on the crystal's structure and ground state.", "Another structure of this formula, one from the Materials Project in space group R3m, lies 14 meV per atom below the crystal."]}, "run_times": {"this_property": ["r²SCAN single point with electric field gradients (12 atoms, 847 k-points): 10 s on 16 vCPUs (AMD EPYC).", "r²SCAN single point with electric field gradients (12 atoms, 450 k-points): 37 s on 4 vCPUs (Intel Xeon).", "r²SCAN single point (12 atoms, 450 k-points): 57 s on 4 vCPUs (Intel Xeon).", "Together these used 8.9 vCPU-minutes."]}}